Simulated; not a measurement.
{"formula": "MgGa2GeO6", "space_group": "C2/c", "property": "infrared spectrum", "method": {"name": "r²SCAN, from the harmonic vibrations at Γ and the Born charges", "program": "dft", "known_error": "In our tests of r²SCAN on 200 measured infrared and Raman lines of 41 crystals, half of the frequencies were within 1.6% and nine in ten within 7%, soft ones worst, but no intensity was compared with a measurement."}, "notes": ["By symmetry, the optical modes are 14Ag + 16Bg, seen in Raman spectra alone; and 13Au + 14Bu, seen in infrared spectra alone.", "Only a few kinds of bond are examined in naming a mode's motion, so it may also stretch others.", "The lines are at their harmonic, transverse frequencies. Stability away from Γ wasn't calculated. Intensities are areas, averaged over directions and for a mole of the formula as it's written. A relative one has the largest as 100, and is null where symmetry forbids the line. Brackets give the direction of the field that is absorbed. Only the main shares of the kinetic energy are given.", "The remaining notes are on the crystal's structure and ground state.", "The gap in r²SCAN is typically 20 to 30% too narrow, by our tests."], "caution": "Some of these results are doubtful; see the notes after them.", "values": {"infrared_active_lines": 27, "strongest_line_cm-1": 289, "its_intensity_km_per_mol": 754, "total_intensity_km_per_mol": 5821, "highest_polar_longitudinal_frequency_cm-1": 870, "lines": [{"frequency_cm-1": 89, "symmetry": "Bg", "relative_intensity": null, "raman_active": true, "kinetic_energy": "O 41%, Ge 34%, Ga 17%"}, {"frequency_cm-1": 110, "symmetry": "Bu (⊥ b)", "relative_intensity": 36, "raman_active": false, "kinetic_energy": "Mg 55%, O 24%"}, {"frequency_cm-1": 111, "symmetry": "Bg", "relative_intensity": null, "raman_active": true, "kinetic_energy": "Mg 40%, Ge 25%, Ga 22%"}, {"frequency_cm-1": 136, "symmetry": "Bg", "relative_intensity": null, "raman_active": true, "kinetic_energy": "Mg 41%, Ga 36%, Ge 16%"}, {"frequency_cm-1": 137, "symmetry": "Ag", "relative_intensity": null, "raman_active": true, "kinetic_energy": "Ga 46%, Ge 40%"}, {"frequency_cm-1": 138, "symmetry": "Bu (⊥ b)", "relative_intensity": 0, "raman_active": false, "kinetic_energy": "Ga 37%, O 36%, Ge 16%"}, {"frequency_cm-1": 145, "symmetry": "Au (∥ b)", "relative_intensity": 0, "raman_active": false, "kinetic_energy": "Ga 57%, O 26%"}, {"frequency_cm-1": 154, "symmetry": "Bu (⊥ b)", "relative_intensity": 0, "raman_active": false, "kinetic_energy": "Ga 55%, O 21%"}, {"frequency_cm-1": 170, "symmetry": "Bg", "relative_intensity": null, "raman_active": true, "kinetic_energy": "O 32%, Ge 29%, Ga 24%"}, {"frequency_cm-1": 192, "symmetry": "Ag", "relative_intensity": null, "raman_active": true, "kinetic_energy": "Ga 60%, Mg 26%"}, {"frequency_cm-1": 197, "symmetry": "Ag", "relative_intensity": null, "raman_active": true, "kinetic_energy": "Ga 48%, Mg 28%"}, {"frequency_cm-1": 204, "symmetry": "Bg", "relative_intensity": null, "raman_active": true, "kinetic_energy": "Ga 69%, O 28%"}, {"frequency_cm-1": 205, "symmetry": "Au (∥ b)", "relative_intensity": 0, "raman_active": false, "kinetic_energy": "Ga 45%, O 30%, Ge 21%"}, {"frequency_cm-1": 208, "symmetry": "Bu (⊥ b)", "relative_intensity": 35, "raman_active": false, "kinetic_energy": "O 67%, Ga 26%"}, {"frequency_cm-1": 228, "symmetry": "Bg", "relative_intensity": null, "raman_active": true, "kinetic_energy": "Ga 54%, O 29%"}, {"frequency_cm-1": 239, "symmetry": "Au (∥ b)", "relative_intensity": 30, "raman_active": false, "kinetic_energy": "O 49%, Mg 29%, Ga 19%"}, {"frequency_cm-1": 242, "symmetry": "Bu (⊥ b)", "relative_intensity": 1, "raman_active": false, "kinetic_energy": "O 39%, Mg 23%, Ga 19%"}, {"frequency_cm-1": 260, "symmetry": "Ag", "relative_intensity": null, "raman_active": true, "kinetic_energy": "O 52%, Mg 19%, Ga 19%"}, {"frequency_cm-1": 264, "symmetry": "Ag", "relative_intensity": null, "raman_active": true, "kinetic_energy": "Ga 76%, O 19%"}, {"frequency_cm-1": 268, "symmetry": "Bg", "relative_intensity": null, "raman_active": true, "kinetic_energy": "O 79%"}, {"frequency_cm-1": 271, "symmetry": "Au (∥ b)", "relative_intensity": 3, "raman_active": false, "kinetic_energy": "Mg 40%, Ga 39%, O 17%"}, {"frequency_cm-1": 289, "symmetry": "Bu (⊥ b)", "relative_intensity": 100, "raman_active": false, "kinetic_energy": "O 66%, Ge 23%", "motion": "stretches Ga–O"}, {"frequency_cm-1": 298, "symmetry": "Ag", "relative_intensity": null, "raman_active": true, "kinetic_energy": "O 78%"}, {"frequency_cm-1": 302, "symmetry": "Au (∥ b)", "relative_intensity": 17, "raman_active": false, "kinetic_energy": "O 91%", "motion": "stretches Ga–O"}, {"frequency_cm-1": 315, "symmetry": "Bu (⊥ b)", "relative_intensity": 34, "raman_active": false, "kinetic_energy": "O 71%, Mg 24%"}, {"frequency_cm-1": 319, "symmetry": "Au (∥ b)", "relative_intensity": 9, "raman_active": false, "kinetic_energy": "O 43%, Ga 40%"}, {"frequency_cm-1": 344, "symmetry": "Ag", "relative_intensity": null, "raman_active": true, "kinetic_energy": "O 87%"}, {"frequency_cm-1": 349, "symmetry": "Bg", "relative_intensity": null, "raman_active": true, "kinetic_energy": "O 51%, Mg 45%"}, {"frequency_cm-1": 369, "symmetry": "Bu (⊥ b)", "relative_intensity": 3, "raman_active": false, "kinetic_energy": "O 41%, Mg 29%, Ga 16%"}, {"frequency_cm-1": 384, "symmetry": "Bg", "relative_intensity": null, "raman_active": true, "kinetic_energy": "O 54%, Mg 20%"}, {"frequency_cm-1": 391, "symmetry": "Bg", "relative_intensity": null, "raman_active": true, "kinetic_energy": "O 92%", "motion": "stretches Ga–O"}, {"frequency_cm-1": 404, "symmetry": "Bu (⊥ b)", "relative_intensity": 57, "raman_active": false, "kinetic_energy": "O 73%, Mg 24%"}, {"frequency_cm-1": 405, "symmetry": "Au (∥ b)", "relative_intensity": 22, "raman_active": false, "kinetic_energy": "O 78%, Ge 18%"}, {"frequency_cm-1": 423, "symmetry": "Ag", "relative_intensity": null, "raman_active": true, "kinetic_energy": "O 84%"}, {"frequency_cm-1": 436, "symmetry": "Au (∥ b)", "relative_intensity": 35, "raman_active": false, "kinetic_energy": "O 81%, Ga 19%"}, {"frequency_cm-1": 443, "symmetry": "Ag", "relative_intensity": null, "raman_active": true, "kinetic_energy": "O 91%"}, {"frequency_cm-1": 446, "symmetry": "Bg", "relative_intensity": null, "raman_active": true, "kinetic_energy": "O 65%, Mg 16%"}, {"frequency_cm-1": 454, "symmetry": "Au (∥ b)", "relative_intensity": 10, "raman_active": false, "kinetic_energy": "O 95%"}, {"frequency_cm-1": 474, "symmetry": "Bu (⊥ b)", "relative_intensity": 32, "raman_active": false, "kinetic_energy": "O 79%, Ga 17%", "motion": "stretches Ga–O"}, {"frequency_cm-1": 497, "symmetry": "Ag", "relative_intensity": null, "raman_active": true, "kinetic_energy": "O 88%", "motion": "stretches Ga–O"}, {"frequency_cm-1": 507, "symmetry": "Bg", "relative_intensity": null, "raman_active": true, "kinetic_energy": "O 67%, Ga 28%", "motion": "stretches Ga–O"}, {"frequency_cm-1": 517, "symmetry": "Bu (⊥ b)", "relative_intensity": 31, "raman_active": false, "kinetic_energy": "O 67%, Ge 24%"}, {"frequency_cm-1": 532, "symmetry": "Au (∥ b)", "relative_intensity": 11, "raman_active": false, "kinetic_energy": "O 80%, Ga 20%", "motion": "stretches Ga–O"}, {"frequency_cm-1": 539, "symmetry": "Ag", "relative_intensity": null, "raman_active": true, "kinetic_energy": "O 90%"}, {"frequency_cm-1": 565, "symmetry": "Bg", "relative_intensity": null, "raman_active": true, "kinetic_energy": "O 78%", "motion": "stretches Ga–O"}, {"frequency_cm-1": 679, "symmetry": "Bg", "relative_intensity": null, "raman_active": true, "kinetic_energy": "O 88%", "motion": "stretches Ge–O and Ga–O"}, {"frequency_cm-1": 681, "symmetry": "Bu (⊥ b)", "relative_intensity": 82, "raman_active": false, "kinetic_energy": "O 85%", "motion": "stretches Ga–O"}, {"frequency_cm-1": 695, "symmetry": "Au (∥ b)", "relative_intensity": 97, "raman_active": false, "kinetic_energy": "O 91%", "motion": "stretches Ga–O and Ge–O"}, {"frequency_cm-1": 713, "symmetry": "Ag", "relative_intensity": null, "raman_active": true, "kinetic_energy": "O 87%", "motion": "stretches Ge–O and Ga–O"}, {"frequency_cm-1": 724, "symmetry": "Bu (⊥ b)", "relative_intensity": 69, "raman_active": false, "kinetic_energy": "O 87%", "motion": "stretches Ge–O"}, {"frequency_cm-1": 755, "symmetry": "Ag", "relative_intensity": null, "raman_active": true, "kinetic_energy": "O 92%", "motion": "stretches Ga–O"}, {"frequency_cm-1": 767, "symmetry": "Bg", "relative_intensity": null, "raman_active": true, "kinetic_energy": "O 93%", "motion": "stretches Ga–O"}, {"frequency_cm-1": 791, "symmetry": "Au (∥ b)", "relative_intensity": 2, "raman_active": false, "kinetic_energy": "O 94%", "motion": "stretches Ga–O"}, {"frequency_cm-1": 811, "symmetry": "Au (∥ b)", "relative_intensity": 12, "raman_active": false, "kinetic_energy": "O 98%", "motion": "stretches Ge–O and Ga–O"}, {"frequency_cm-1": 816, "symmetry": "Bg", "relative_intensity": null, "raman_active": true, "kinetic_energy": "O 85%", "motion": "stretches Ge–O"}, {"frequency_cm-1": 818, "symmetry": "Ag", "relative_intensity": null, "raman_active": true, "kinetic_energy": "O 97%", "motion": "stretches Ga–O and Ge–O"}, {"frequency_cm-1": 823, "symmetry": "Bu (⊥ b)", "relative_intensity": 40, "raman_active": false, "kinetic_energy": "O 86%", "motion": "stretches Ge–O"}]}, "structure": {"cell": {"a": 9.076, "b": 10.339, "c": 5.5, "beta": 114.21}, "sites": [["Mg", "4e", 0, 0.0986, 0.25], ["Ga", "8f", 0.1383, 0.4182, 0.1787], ["Ge", "4e", 0, 0.8155, 0.25], ["O", "8f", 0.1076, 0.2434, 0.0726], ["O", "8f", 0.1174, 0.4293, 0.4961], ["O", "8f", 0.1234, 0.0747, 0.6673]], "relaxed_in": "r²SCAN", "starting_structure": "a calculated one from the Alexandria database"}, "ground_state": {"method": "r²SCAN", "program": "dft", "energy_above_hull_meV_per_atom": 126, "magnetic_order": "none"}, "notes_on_the_results": {"notes": ["The second strongest line, at 695 cm⁻¹, is 97% as strong as the strongest, so a small error could make them change places.", "The Born charges, as means over directions and each element's atoms, are 2.18 for Mg, 2.93 for Ga, 3.17 for Ge and −1.87 for O. A line's dipole needn't follow from the mean Born charges, since their principal values run from −2.62 to −1.31 for O."]}, "run_times": {"this_property": ["r²SCAN DFPT Γ-point phonons, permittivity and Born charges with their ground state (20 atoms, 75 k-points, further k-points of its own for the field's response): 75 s on 16 vCPUs (Intel Xeon)."]}}